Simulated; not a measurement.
{"formula": "Hg2PCl2", "space_group": "C2/m", "property": "effective masses", "method": {"name": "r²SCAN+rVV10 without spin–orbit coupling or phonons, as the bare bands' conductivity masses, averaged over each edge's carriers at 300 K", "program": "The DFT code and BoltzTraP2 26.3.1", "known_error": "In our tests against HSE06 with spin–orbit coupling, r²SCAN's mean masses were 8% off for the electrons of 12 semiconductors and 13% off for the holes of nine, which were mostly too light."}, "notes": ["A carrier's mass is the harmonic mean over directions.", "The distance to the next band is the least at one k-point, among the states within 0.1 eV of the edge.", "Spin–orbit coupling on its heavy atoms can change the masses markedly.", "Coordinates of k are in the reciprocal axes of the conventional cell.", "The remaining notes are on the crystal's structure and ground state.", "The gap in r²SCAN+rVV10 is typically 20 to 30% too narrow, by our tests."], "caution": "Some of these results are doubtful; see the notes after them.", "values": {"electron_mass_mₑ": 0.35, "electron_masses_by_direction_mₑ": {"at 13° from c": 0.31, "along b": 0.36, "at 13° from the normal to the bc plane": 0.39}, "electron_density_of_states_mass_mₑ": 0.54, "effective_density_of_conduction_states_at_300_K_per_cm3": 1e+19, "conduction_bottom_at": "near k = (0.37, 0.02, −0.03)", "distance_to_the_next_conduction_band_eV": 0.98, "hole_mass_mₑ": 1.2, "hole_masses_by_direction_mₑ": {"at 11° from a": 0.71, "along b": 1.3, "at 11° from the normal to the ab plane": 3.2}, "hole_density_of_states_mass_mₑ": 2.4, "effective_density_of_valence_states_at_300_K_per_cm3": 9.4e+19, "valence_top_at": "near k = (0.96, 0, −0.65)", "distance_to_the_next_valence_band_eV": 0.26}, "structure": {"cell": {"a": 8.66, "b": 7.97, "c": 7.685, "beta": 117.33}, "sites": [["Hg", "4e", 0.25, 0.25, 0], ["Hg", "4i", 0.2164, 0, 0.4281], ["P", "4i", 0.141, 0, 0.0858], ["Cl", "4h", 0, 0.2243, 0.5], ["Cl", "4i", 0.3946, 0, 0.7807]], "relaxed_in": "r²SCAN+rVV10", "starting_structure": "a calculated one from the Materials Project"}, "ground_state": {"method": "r²SCAN+rVV10", "program": "dft", "energy_above_hull_meV_per_atom": 0, "magnetic_order": "none"}, "notes_on_the_results": {"notes": ["HSE06 puts the valence top at zone-boundary point k = (1, 0, −0.5), so the holes' masses may differ from these."]}, "run_times": {"this_property": ["r²SCAN+rVV10 single point with band energies, 5 runs (10 atoms, 45 k-points): from 6 s (bands at 70 k-points) to 19 s (bands at 320 k-points) on 16 vCPUs (AMD EPYC), summing to 64 s.", "r²SCAN+rVV10 single point with band energies (10 atoms, 45 k-points, bands at 2 k-points): 12 s on 4 vCPUs (AMD EPYC).", "BoltzTraP2, band interpolation and Boltzmann transport (10 atoms, 4 bands, 566 irreducible k-points): 6 s on 4 vCPUs (AMD EPYC).", "Together these used 18 vCPU-minutes."]}}